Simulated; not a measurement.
{"formula": "BaMgGe", "space_group": "P4/nmm", "property": "electric field gradients and quadrupole couplings", "method": {"name": "r²SCAN", "program": "dft", "known_error": "In our tests on 74 crystals, 83 quadrupole couplings of various elements lay typically 10% from the measured ones, and within 25% four times in five, though small ones can be far off."}, "notes": ["The gradients are for atoms at rest. Vzz is the tensor's principal value of largest size. A coupling is the size of eQVzz/h, for the isotope's tabulated quadrupole moment Q (Stone, IAEA, INDC(NDS)-0833, 2021)."], "caution": "Some of these results are doubtful; see the notes after them.", "structure": {"origin_choice": 2, "cell": {"a": 4.675, "c": 7.901}, "sites": [["Ba", "2c", 0.25, 0.25, 0.3378], ["Mg", "2a", 0.75, 0.25, 0], ["Ge", "2c", 0.25, 0.25, 0.7951]], "relaxed_in": "r²SCAN", "starting_structure": "a measured one from the Crystallography Open Database"}, "values": {"sites": {"Ba": {"Vzz_1e21_V_per_m2": 4.71, "asymmetry": 0.0, "isotope": "137Ba", "quadrupole_coupling_size_MHz": 26.9, "highest_NQR_line_MHz": 13.4}, "Mg": {"Vzz_1e21_V_per_m2": 0.02}, "Ge": {"Vzz_1e21_V_per_m2": 2.61, "asymmetry": 0.0, "isotope": "73Ge", "quadrupole_coupling_size_MHz": 12.4, "highest_NQR_line_MHz": 2.06}}}, "ground_state": {"method": "r²SCAN", "program": "dft", "energy_above_hull_meV_per_atom": 0, "magnetic_order": "none"}, "notes_on_the_results": {"notes": ["At Ba and Ge, a coarser mesh of k-points may change the gradient by up to a quarter, or by 0.04 × 10²¹ V/m² where it is small.", "At Mg the asymmetry comes out as 0.00, with Vzz along c, and 25Mg's coupling and highest NQR line as 0.084 and 0.025 MHz. Only Vzz is given as a value, and it shows only that the gradient is near zero, since in a metal so small a one may be mostly the k-mesh's noise.", "The remaining notes are on the crystal's structure and ground state.", "Learned potentials relaxed some other structures of this formula and put them higher, and DFT didn't calculate them, so one may still be lower."]}, "run_times": {"this_property": ["r²SCAN single point with electric field gradients (6 atoms, 2,268 k-points): 6 s on 16 vCPUs (AMD EPYC).", "r²SCAN single point with electric field gradients (6 atoms, 1,152 k-points): 20 s on 4 vCPUs (Intel Xeon).", "Together these used 2.9 vCPU-minutes."]}}